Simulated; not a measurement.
{"formula": "CuCrZrS4", "space_group": "Cm", "property": "refractive index and optical absorption", "method": {"name": "r²SCAN by independent particles, moved to HSE06's gap, without excitons, local fields, phonons or spin–orbit coupling", "program": "dft", "known_error": "We have no test on magnets, and in our tests on 54 other crystals with direct gaps over 1.2 eV, it missed the refractive index measured below the gap by 3% on average."}, "notes": ["In a magnet one shift for all transitions is crude, and those within an ion's own shell, which colour many such crystals, are missing.", "HSE06 can open a false gap in a magnetic chalcogenide, pnictide or intermetallic compound of V, Cr, Fe, Co or Ni that is really a metal, or make a real gap far too wide: in one of our tests three times the measured one.", "The onsets share the error of HSE06's gap. In our tests on 44 magnetic insulators of 3d metals, HSE06 missed the measured gap, mostly an edge of absorption, by 0.7 eV on average, and was usually too wide.", "The remaining notes are on the crystal's structure and ground state.", "r²SCAN can choose the wrong magnetic order, or give one to a crystal that really has none."], "caution": "The crystal's structure or ground state is in some doubt; see the notes after the results.", "values": {"refractive_index_at_long_wavelengths": 3.04, "electronic_permittivity": 9.23, "refractive_index_at_589_nm": 3.68, "refractive_index_at_589_nm_by_polarisation": {"at 16° from a": 3.54, "at 24° from c": 3.75, "along b": 3.77}, "birefringence_at_long_wavelengths": 0.221, "birefringence_at_589_nm": 0.231, "abbe_number": null, "onset_of_direct_absorption_at_1_per_μm_eV": 1.69, "onset_above_band_gap_eV": 0.32, "onset_of_direct_absorption_at_10_per_μm_eV": 1.9, "direct_absorption_at_589_nm_per_μm": 15, "efficiency_of_an_ideal_solar_cell_0.5_μm_thick_by_direct_absorption_percent": 22.0}, "structure": {"cell": {"a": 16.245, "b": 3.599, "c": 6.189, "beta": 130.21}, "sites": [["Cu", "2a", 0, 0, 0], ["Cr", "2a", 0.2179, 0, 0.3703], ["Zr", "2a", 0.712, 0, 0.8662], ["S", "2a", 0.0973, 0, 0.4848], ["S", "2a", 0.3265, 0, 0.2308], ["S", "2a", 0.5959, 0, 0.0099], ["S", "2a", 0.8229, 0, 0.698]], "relaxed_in": "r²SCAN", "starting_structure": "a calculated one from the Materials Project"}, "ground_state": {"method": "r²SCAN", "program": "dft", "energy_above_hull_meV_per_atom": 52, "magnetic_order": "antiferromagnetic"}, "notes_on_the_results": {"notes": ["Every transition is moved up by 0.63 eV, which makes the least direct gap 1.66 eV, as in HSE06. The band gap in HSE06 is 1.37 eV, and without phonons nothing is absorbed between the two.", "The transition across r²SCAN's least direct gap is weak: its Kane energy 2|p|²/m is 0.07 eV, as a mean over polarisations. The first transition at that point whose mean Kane energy is 1 eV or more lies 1.28 eV higher.", "Some polarisation reaches 1 per μm at 1.66 eV, and at 1.83 eV all of them do, a spread of 0.16 eV. The first polarisation lies at 22° from c and the last at 12° from a, 84° apart.", "Up to 9 eV, the mean ε₂, smoothed by 0.1 eV, has peaks of 9.7 at 3.0 eV, 7.8 at 4.0 eV and 7.6 at 5.7 eV.", "Light of 589 nm lies above the direct gap, so the index there is the real part of a complex one, which we haven't tested and which can change fast with the wavelength. The mean index doesn't rise from 656 nm to 486, where it is 3.97 and 3.54, so it has no Abbe number.", "Sunlight (AM1.5G) offers 34.0 mA/cm² above the band gap of 1.37 eV, of which a film 500 nm thick on a mirror, with no reflection at its front, absorbs 22.5 by direct transitions. With only the radiative loss of a perfect absorber with that gap, a film's efficiency would be 22.0%.", "The remaining notes are on the crystal's structure and ground state.", "The crystal's relaxation moved far from the starting structure.", "The crystal lies 52 meV per atom above another structure of this formula, one from the Materials Project in space group Imma.", "Without a U, the gap in r²SCAN of a compound with moments on an open d shell can be several times too narrow."]}, "run_times": {"this_property": ["HSE06 single point with band energies (14 atoms, 36 k-points, bands at 7 k-points, spin-polarised): 82 s on 16 vCPUs (Intel Xeon).", "r²SCAN single point with independent-particle optics (14 atoms, 144 k-points, 143 bands, k·p interpolation between the k-points, spin-polarised): 1.9 min on 16 vCPUs (Intel Xeon).", "r²SCAN single point with independent-particle optics (14 atoms, 144 k-points, 1 k-point for the optics, 40 empty bands, spin-polarised): 45 s on 16 vCPUs (Intel Xeon).", "Together these used 65 vCPU-minutes."]}}